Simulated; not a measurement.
{"formula": "PdAl6Si2", "space_group": "P-62m", "property": "relaxed structure and formation energy", "method": {"name": "r²SCAN", "program": "dft", "known_error": "On alloys and other crystals with few anions or none in our tests, it missed measured formation enthalpies by 0.05 eV per atom and volumes by 1.5% on average. Its competing phases and elements may have used any of our builds. Put on one zero, their energies agreed within 0.13 meV per atom in nine of ten, but about one magnetic run in fifty ended in another state."}, "notes": ["A learned potential took the relaxation's first steps, and DFT finished it. No distortion of lower symmetry was looked for, except any that an order of spins or orbitals brings, so the crystal may be unstable against one.", "The hull is built from a list of measured and predicted phases of these elements, in the same method. Most of those were relaxed by a learned potential and then loosely by DFT, which in a few left the potential's cell as it was.", "In our tests the cohesive energies of 22 transition metals missed by 0.4 eV per atom on average, and a compound carries its elements' errors in proportion.", "The states at the Fermi level are averaged over about 0.1 eV.", "A label such as Al1 counts that element's sites, in the structure's order.", "The formation energy is relative to fcc Pd (ferromagnetic in r²SCAN, unlike the real metal; the moments lower that metal by about 10 meV per Pd atom), fcc Al and diamond Si.", "Our list of phases has no other structure of this formula, so none was compared."], "structure": {"cell": {"a": 6.64, "c": 3.77}, "sites": [["Pd", "1a", 0, 0, 0], ["Al", "3f", 0.3935, 0, 0], ["Al", "3g", 0.741, 0, 0.5], ["Si", "2d", "1/3", "2/3", 0.5]], "relaxed_in": "r²SCAN", "before_relaxation": {"source": "a calculated one from the Alexandria database", "space_group": "P-62m", "cell": {"a": 6.597, "c": 3.927}, "sites": [["Pd", "1a", 0, 0, 0], ["Al", "3f", 0.3973, 0, 0], ["Al", "3g", 0.7442, 0, 0.5], ["Si", "2d", "1/3", "2/3", 0.5]]}}, "values": {"formation_energy_eV_per_atom": -0.132, "energy_above_hull_meV_per_atom": 92, "cohesive_energy_eV_per_atom": 4.02, "band_gap_eV": 0.0, "states_at_fermi_level_per_eV_per_atom": 0.25, "unenhanced_sommerfeld_coefficient_mJ_per_K2_per_mol_of_atoms": 0.59, "density_g_per_cm3": 3.74, "volume_Å3_per_atom": 15.99, "magnetic_order": "none", "dimensions_of_bonding": 3, "is_polar": false, "nearest_neighbours_Å": {"Al–Si": 2.5, "Pd–Al": 2.55}, "neighbours": {"Pd": "9 Al (6 at 2.55 and 3 at 2.61 Å) [tricapped trigonal prism]", "Al1": "1 Pd at 2.61 Å, 4 Si at 2.78 Å and 6 Al (4 at 2.97 and 2 at 2.98 Å)", "Al2": "2 Si at 2.50 Å, 2 Pd at 2.55 Å and 8 Al (4 at 2.97 and 4 at 2.98 Å)", "Si": "9 Al (3 at 2.50 and 6 at 2.78 Å)"}, "shortest_distances_of_other_pairs_Å": {"Pd–Pd": 3.77, "Si–Si": 3.77}, "lowest_mixture_of_other_formulas": [{"formula": "Pd8Al21", "space_group": "I4_1/a", "share_of_atoms": 0.403, "formation_energy_eV_per_atom": -0.556, "structure_is_from": "the Materials Project"}, {"formula": "Al", "share_of_atoms": 0.375}, {"formula": "Si", "share_of_atoms": 0.222}], "energy_above_that_mixture_meV_per_atom": 92}, "notes_on_the_results": {"notes": ["No moments survive from a start with parallel spins."]}, "run_times": {"relaxation_and_ground_state": ["The learned potential PET-MAD, first guess at the structure, which DFT may not use (9 atoms): 12 s on 4 vCPUs (AMD EPYC).", "r²SCAN single point, 4 runs (9 atoms): from 8 s (270 k-points, light settings) to 14 s (832 k-points) on 4 vCPUs (AMD EPYC), summing to 46 s.", "r²SCAN relaxation (9 atoms, 360 k-points, 7 steps): 22 s on 4 vCPUs (AMD EPYC).", "r²SCAN single point with band energies (9 atoms, 396 k-points, bands at 144 k-points): 11 s on 4 vCPUs (AMD EPYC).", "Together these used 6.1 vCPU-minutes."]}}